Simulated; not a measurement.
{"formula": "YZrO3", "space_group": "C2", "property": "piezoelectric response", "method": {"name": "r²SCAN, from the Berry phases and stresses of strained cells, the Born charges and the vibrations at Γ, at 0 K", "program": "dft", "known_error": "In our tests of r²SCAN on three crystals like wurtzite, d₃₃ was 2 to 20% from the measured one, and a soft crystal's coefficients, or those whose electrons' and atoms' parts largely cancel, can be much further off."}, "notes": ["The coefficients are the independent ones of one domain, in Voigt's notation, with x along a and y in the plane of a and b. e is for a held strain, and d for a free crystal."], "caution": "Some of these results are doubtful; see the notes after them.", "structure": {"cell": {"a": 14.656, "b": 10.292, "c": 10.336, "beta": 134.8}, "sites": [["Y", "2a", 0, 0, 0], ["Y", "2a", 0, 0.4982, 0], ["Y", "4c", 0.0213, 0.2134, 0.7583], ["Y", "4c", 0.0207, 0.7142, 0.2826], ["Y", "4c", 0.2316, 0.9823, 0.461], ["Zr", "2b", 0, 0.4646, 0.5], ["Zr", "2b", 0, 0.968, 0.5], ["Zr", "4c", 0.2286, 0.4822, 0.9979], ["Zr", "4c", 0.2363, 0.7163, 0.7608], ["Zr", "4c", 0.2386, 0.215, 0.7173], ["O", "4c", 0.1135, 0.8464, 0.2172], ["O", "4c", 0.1161, 0.3515, 0.0067], ["O", "4c", 0.1187, 0.338, 0.4819], ["O", "4c", 0.1232, 0.1407, 0.2397], ["O", "4c", 0.1254, 0.5916, 0.5353], ["O", "4c", 0.1281, 0.6257, 0.9997], ["O", "4c", 0.1304, 0.086, 0.7255], ["O", "4c", 0.1304, 0.8399, 0.786], ["O", "4c", 0.1444, 0.5833, 0.2758], ["O", "4c", 0.1478, 0.8501, 0.5417], ["O", "4c", 0.1502, 0.0765, 0.0107], ["O", "4c", 0.1603, 0.3518, 0.7804]], "relaxed_in": "r²SCAN", "starting_structure": "a calculated one from the Alexandria database"}, "values": {"largest_longitudinal_e_C_per_m2": 0.72, "largest_longitudinal_d_pC_per_N": 4.1, "largest_shear_d_pC_per_N": 9.1, "size_of_hydrostatic_d_pC_per_N": 1.5, "largest_longitudinal_g_mV_m_per_N": 17.7, "largest_thickness_coupling_k2_percent": 0.9, "largest_shear_thickness_coupling_k2_percent": 2.4, "largest_clamped_film_e31f_C_per_m2": 0.67, "largest_harvesting_figure_GPa": 1.9, "e_C_per_m2": {"e14": 0.07, "e16": 0.14, "e21": 0.16, "e22": 0.29, "e23": 0.29, "e25": 0.17, "e34": 0.66, "e36": 0.11}, "d_pC_per_N": {"d14": 0.9, "d16": 1.6, "d21": -0.1, "d22": 0.7, "d23": 0.8, "d25": 1.9, "d34": 8.9, "d36": 1.3}, "elastic_constants_GPa": {"C11": 290, "C12": 116, "C13": 118, "C22": 278, "C23": 111, "C33": 267, "C44": 74.4, "C55": 85.2, "C66": 83.2, "C15": 2.0, "C25": 1.8, "C35": 0.4, "C46": 0.8}}, "ground_state": {"method": "r²SCAN", "program": "dft", "energy_above_hull_meV_per_atom": 87, "magnetic_order": "none"}, "notes_on_the_results": {"notes": ["The longitudinal e is largest in size along (x, y, z) = (0.20, 0.63, 0.75), at +0.72 C/m². Of that, +0.02 comes from the electrons with the atoms held, and +0.70 from the atoms' shifts.", "A plate's most nearly longitudinal thickness vibration has a coupling k² of up to 0.9%, with the plate's normal along (x, y, z) = (0.20, 0.65, 0.73). Along it, the static permittivity with the cell held is 25.4, and the stiffness against stretching is 268 GPa. A shear thickness vibration's k² is up to 2.4%, with the normal along (x, y, z) = (0.18, 0.00, 0.98). Its motion is along (x, y, z) = (0.00, 1.00, 0.00), with an e of 0.68 C/m² in size and a stiffness at zero field of 75.0 GPa. The static permittivity along that normal is 28.1.", "In a film that its substrate holds in the plane, the transverse coefficient e₃₁,f, which is the charge on its faces for a stretch in the plane, is up to 0.67 C/m² in size, with the film's normal along (x, y, z) = (0.16, 0.53, 0.83). With that normal, e₃₁,f is −0.67 C/m² for a stretch along (x, y, z) = (−0.03, 0.84, −0.54), against −0.25 for one across that. Of the −0.67, −0.04 comes from the electrons with the atoms held, and −0.63 from the atoms' shifts. The harvesting figure e₃₁,f²/ε is up to 1.9 GPa, with the normal along (x, y, z) = (0.20, 0.55, 0.81), where the film's relative permittivity is 26.4.", "In size, the largest longitudinal d is 4.1 pC/N, along (x, y, z) = (0.19, 0.60, 0.78). The largest voltage coefficient g of a plate with electrodes on its faces, which is d over the free crystal's permittivity, both along its normal, is 17.7 mV m/N, along (x, y, z) = (0.23, 0.63, 0.74). The largest shear coefficient of any cut is 9.1 pC/N in size, with the field along (x, y, z) = (0.15, 0.00, 0.99), and the shear in a plane that contains the field. The hydrostatic coefficient, which is the polarisation that an equal pressure on all sides gives, is 1.5 pC/N in size. For a field along the polar axis, in whichever sense gives the larger result, the least of the three principal strain coefficients is −0.7 pC/N. That is no further from zero than its error of 0.8 pC/N, so its sign isn't settled.", "The remaining notes are on the crystal's structure and ground state.", "Learned potentials relaxed some other structures of this formula and put them higher, and DFT didn't calculate them, so one may still be lower.", "At its size, the gap in r²SCAN is typically 20 to 40% too narrow, by our tests, and can be under half the real one."]}, "run_times": {"this_property": ["r²SCAN DFPT Γ-point phonons, permittivity and Born charges with their ground state (40 atoms, 72 k-points, further k-points of its own for the field's response): 15 min on 16 vCPUs (AMD EPYC).", "r²SCAN single point with Berry-phase polarisation, 6 runs (40 atoms, 5×5×5 k-mesh): 2.3 to 5.9 min each on 16 vCPUs, summing to 21 min.", "r²SCAN single point with Berry-phase polarisation, 3 runs (40 atoms, 5×5×5 k-mesh): 20 to 28 s each on one H100 GPU, summing to 77 s.", "Together these used 9.5 vCPU-hours and 77 s of an H100."]}}